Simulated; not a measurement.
{"series": "The residual resistivity of amorphous Ni–Al–N with about 10 at.% N", "what_changes": "the share of Al, in place of Ni", "about": "These values are gathered from the members' own records, and the series may have further members that aren't given here. A pair of members is compared in the methods that have both. The methods disagree on it if two put it in opposite orders, each by more than any stated margin, and it's otherwise too close to tell if one is within that margin. Signs are counted likewise. A percentage is null where the mean size is within the margin. Agreement between methods doesn't show that they're right.", "quantities": [{"quantity": "the residual resistivity, in µΩ·cm", "methods_and_checks": ["The Kubo–Greenwood formula on plane-wave DFT in VASP, with our own extrapolation from an added scattering rate η to none, in three glasses of about 140 atoms that a learned potential quenched, with their atoms at rest after relaxations by a learned potential and then PBEsol. The cells' scatter leaves a value unsure by several per cent or more, in all the methods alike, so close members' order is unsure. We haven't tested the size of the glass's cell, or the speed of its quench. This method missed its lab check on glasses. r²SCAN (or PBEsol, for one with moments) was off by a factor of 1.5 on average, where our limit for passing is 1.35, against the measured resistivities of 14 amorphous alloys of transition metals with Si, Al or N. It was too low for 12 of them, and sevenfold too low for the richest in Si. It also put two of Ti with Si in the wrong order, among three pairs that differ only in composition. All were of two elements, only one had N, and none had Cu, Ru, Rh, Ir, B, C, O or two transition metals."], "members": [{"member": "17.9 at.% Al", "note": "Its moments began parallel, and its electrons' spins never flip. Unaligned moments or spin–orbit coupling could raise the value. r²SCAN tends to overestimate metals' moments. A glass began to crystallise in its first quench, and was cooled again faster.", "PBEsol": 125.0, "r²SCAN": 131.0, "LDA": 125.0}, {"member": "35.7 at.% Al", "note": "Its moments began parallel, and its electrons' spins never flip. Unaligned moments or spin–orbit coupling could raise the value. r²SCAN tends to overestimate metals' moments.", "PBEsol": 146.0, "r²SCAN": 152.0, "LDA": 145.0}, {"member": "54.3 at.% Al", "r²SCAN": 195.0, "PBEsol": 183.0, "LDA": 180.0}], "agreement": {"margin": 10.0, "all methods": {"on_each_member's_sign": {"agree": 3, "disagree": 0}, "on_each_pair's_order": {"agree": 3, "disagree": 0}}, "r²SCAN against PBEsol": {"on_each_member's_sign": {"agree": 3, "disagree": 0}, "on_each_pair's_order": {"agree": 3, "disagree": 0}, "mean_difference": 8.0, "mean_absolute_difference_as_percent_of_the_mean_size": 5.3, "mean_absolute_difference_in_changes_between_members_as_percent_of_their_mean_size": 10.3}, "LDA against PBEsol": {"on_each_member's_sign": {"agree": 3, "disagree": 0}, "on_each_pair's_order": {"agree": 3, "disagree": 0}, "mean_difference": -1.33, "mean_absolute_difference_as_percent_of_the_mean_size": 0.9, "mean_absolute_difference_in_changes_between_members_as_percent_of_their_mean_size": 5.2}}}]}